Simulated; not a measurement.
{"material": "amorphous ZrO₂ on GaN", "family": "amorphous insulators on GaN and silicon carbide", "design": {"channel": "GaN", "host": "Zr", "guest": null, "share": 0.3, "nitrogen": 0}, "what": "one cell of amorphous ZrO₂", "formula": "Zr33O66", "method": "Quenched from the melt with the learned potential PET-MAD, which also gave the vibrations, and relaxed with its cell in r²SCAN (our DFT code). The gap with vibrations is from one snapshot, so its difference from the gap at rest is noisy. A gap is at Γ. It passes over one filled level for every 20 anions, and up to as many empty ones that are spread over fewer than ten atoms. The optical permittivity is from r²SCAN in VASP.", "check_against_measurements": {"summary": "Barriers for holes were compared with 18 photoemission values from three groups, mostly of simple oxides on GaN. A change of insulator within one group's values was 0.63 eV off, against 1.03 eV for predicting no change, but among the metal oxides alone it was hardly better than predicting no change. Barriers for electrons failed the same check (1.6 eV off, no better than no change), and oxynitrides, the interface's own dipole and the other properties are unchecked.", "properties": {"barrier for holes": {"bar": "missed, with an error in a change of 0.63 eV, where 0.5 was allowed and predicting no change gives 1.03", "least_change_taken_as_resolved": "0.65 eV"}}, "failed": {"barrier for electrons": "an error in a change of 1.63 eV, against a bar of 0.50 and 1.60 for predicting no change"}}, "known_limit": "Against 12 measured cases on GaN and SiC, ten of this method's conduction edges were within about 0.8 eV, as often high as low. MgO's was about 3 eV too low, and that of an oxide of Al and Ti 1.5 eV too high. So a change in the barrier for electrons between insulators was no better than predicting none.", "caveats": ["By our own rule, a cell is partly crystallised if its cations' strongest Bragg peak is over half a perfect crystal's. Glassy ones have 0.15 to 0.4 of it, and some lie between.", "The hybrid's gaps of these glasses can miss those of real films by about 2 eV either way. Silica's is 9.9 eV against a measured 8.9 (Afanas'ev and Stesmans, 2000), and MgO's barriers on GaN are 2.3 eV for holes and 0.1 for electrons, against a measured 1.2 and 2.8 (Supardan and colleagues, 2019)."], "quench_ps": 14.1, "partly_crystallised": false, "density_g_cm3": 5.197, "optical_permittivity_zz": 4.428, "gap_ev": {"r2scan": 4.378, "hse06": 5.475, "dielectric_dependent_pbe0": 6.011, "dielectric_dependent_pbe0_with_vibrations": 5.534}, "cations": {"Zr": {"anions_around": 6.424, "median_bond_angstrom": 2.121}}, "largest_force_left_ev_angstrom": 0.043, "structure_from_learned_potential": {"lattice_angstrom": [[10.954, 0.0, 0.0], [0.0, 10.954, 0.0], [0.0, 0.0, 10.954]], "sites_fractional": [["O", 0.4295, 0.006, 0.8605], ["O", 0.6774, 0.23, 0.991], ["O", 0.9448, 0.9998, 0.8175], ["Zr", 0.0817, 0.3065, 0.9804], ["Zr", 0.3499, 0.5646, 0.2505], ["O", 0.5844, 0.5422, 0.9038], ["Zr", 0.7916, 0.927, 0.7358], ["Zr", 0.5282, 0.8611, 0.1272], ["O", 0.7098, 0.0886, 0.7894], ["O", 0.9388, 0.1775, 0.6261], ["Zr", 0.807, 0.1349, 0.4709], ["O", 0.0432, 0.4925, 0.9588], ["O", 0.2665, 0.3962, 0.9405], ["Zr", 0.2932, 0.0561, 0.9864], ["O", 0.7063, 0.2442, 0.5811], ["O", 0.9299, 0.2552, 0.3853], ["O", 0.6662, 0.1299, 0.3462], ["Zr", 0.0071, 0.8526, 0.9254], ["O", 0.589, 0.0272, 0.0925], ["O", 0.8432, 0.4029, 0.8858], ["Zr", 0.2523, 0.864, 0.2697], ["Zr", 0.3819, 0.6034, 0.5969], ["O", 0.1015, 0.4302, 0.7209], ["O", 0.3715, 0.3659, 0.2881], ["O", 0.7929, 0.6185, 0.7571], ["O", 0.7412, 0.7288, 0.501], ["O", 0.9955, 0.2919, 0.1482], ["O", 0.4553, 0.2094, 0.4758], ["Zr", 0.3356, 0.3295, 0.1074], ["O", 0.7839, 0.5798, 0.0313], ["Zr", 0.0875, 0.0956, 0.7401], ["O", 0.1753, 0.1804, 0.3525], ["Zr", 0.2753, 0.3492, 0.7494], ["O", 0.4427, 0.4929, 0.0956], ["Zr", 0.8983, 0.8568, 0.467], ["Zr", 0.8883, 0.3918, 0.2643], ["Zr", 0.7083, 0.1481, 0.1587], ["O", 0.2038, 0.46, 0.1625], ["O", 0.3506, 0.9608, 0.383], ["Zr", 0.0559, 0.6145, 0.4141], ["O", 0.6358, 0.3241, 0.7917], ["O", 0.1906, 0.6742, 0.2757], ["Zr", 0.458, 0.872, 0.7221], ["Zr", 0.7791, 0.567, 0.5773], ["Zr", 0.8133, 0.2549, 0.764], ["Zr", 0.5502, 0.1592, 0.8697], ["O", 0.1704, 0.9546, 0.6663], ["O", 0.8299, 0.8193, 0.8894], ["O", 0.7348, 0.3515, 0.1761], ["O", 0.6863, 0.6212, 0.283], ["O", 0.5883, 0.8868, 0.3232], ["O", 0.1176, 0.9616, 0.2097], ["O", 0.8685, 0.083, 0.157], ["O", 0.152, 0.9685, 0.9198], ["O", 0.4942, 0.7502, 0.5669], ["O", 0.9375, 0.0192, 0.3888], ["Zr", 0.682, 0.7052, 0.9131], ["Zr", 0.021, 0.3501, 0.5566], ["O", 0.087, 0.8078, 0.4614], ["O", 0.9164, 0.7324, 0.3339], ["Zr", 0.6968, 0.4184, 0.9841], ["O", 0.6296, 0.8278, 0.771], ["O", 0.4967, 0.7544, 0.963], ["O", 0.3703, 0.5204, 0.7703], ["O", 0.8911, 0.4848, 0.4352], ["O", 0.9388, 0.848, 0.6441], ["O", 0.9696, 0.548, 0.2172], ["O", 0.3628, 0.4054, 0.5783], ["O", 0.9766, 0.222, 0.8624], ["O", 0.8746, 0.4096, 0.6617], ["O", 0.4295, 0.2024, 0.0105], ["O", 0.3164, 0.7525, 0.7235], ["O", 0.0606, 0.7105, 0.8208], ["O", 0.9892, 0.7537, 0.0801], ["O", 0.2074, 0.1927, 0.8475], ["O", 0.4372, 0.5797, 0.4102], ["O", 0.4282, 0.7378, 0.2382], ["Zr", 0.1065, 0.6025, 0.091], ["Zr", 0.8208, 0.6879, 0.1807], ["O", 0.199, 0.1922, 0.0894], ["O", 0.2175, 0.6394, 0.5367], ["O", 0.176, 0.242, 0.6062], ["O", 0.9881, 0.6177, 0.5956], ["Zr", 0.3986, 0.5903, 0.9389], ["O", 0.7604, 0.9757, 0.5496], ["Zr", 0.035, 0.1182, 0.2519], ["Zr", 0.1303, 0.7769, 0.6446], ["Zr", 0.5093, 0.0331, 0.433], ["Zr", 0.5443, 0.327, 0.6152], ["O", 0.1349, 0.4314, 0.4339], ["O", 0.2643, 0.671, 0.0339], ["O", 0.6983, 0.7935, 0.0875], ["O", 0.3474, 0.9359, 0.1185], ["Zr", 0.2866, 0.2905, 0.4361], ["O", 0.5026, 0.999, 0.6055], ["O", 0.6066, 0.4989, 0.5815], ["Zr", 0.9622, 0.5398, 0.7914], ["Zr", 0.576, 0.7159, 0.3965], ["O", 0.4333, 0.2422, 0.7448]]}, "structure_after_r2scan": {"lattice_angstrom": [[10.755, 0.046, 0.021], [0.046, 11.163, 0.173], [0.021, 0.173, 10.824]], "sites_fractional": [["O", 0.4319, 0.0035, 0.8712], ["O", 0.6965, 0.2296, 0.9805], ["O", 0.9485, 0.9954, 0.8102], ["Zr", 0.0541, 0.3191, 0.9794], ["Zr", 0.3559, 0.5639, 0.2381], ["O", 0.5842, 0.5524, 0.8964], ["Zr", 0.7903, 0.9312, 0.7302], ["Zr", 0.5271, 0.869, 0.1232], ["O", 0.7087, 0.0888, 0.7854], ["O", 0.9372, 0.1769, 0.6254], ["Zr", 0.8069, 0.137, 0.4703], ["O", 0.0431, 0.5084, 0.9595], ["O", 0.2382, 0.3757, 0.9387], ["Zr", 0.2839, 0.0589, 0.9924], ["O", 0.7073, 0.2476, 0.5788], ["O", 0.9255, 0.2625, 0.3853], ["O", 0.666, 0.1295, 0.343], ["Zr", 0.0096, 0.85, 0.9225], ["O", 0.5977, 0.0319, 0.0735], ["O", 0.8619, 0.3936, 0.8997], ["Zr", 0.2448, 0.8622, 0.2822], ["Zr", 0.3894, 0.5951, 0.6014], ["O", 0.0982, 0.4224, 0.7229], ["O", 0.3778, 0.3713, 0.2841], ["O", 0.7929, 0.6142, 0.7613], ["O", 0.7393, 0.7325, 0.503], ["O", 0.9817, 0.3064, 0.1518], ["O", 0.4541, 0.206, 0.4765], ["Zr", 0.3235, 0.3304, 0.1056], ["O", 0.7797, 0.5768, 0.0353], ["Zr", 0.097, 0.0887, 0.7343], ["O", 0.1817, 0.1904, 0.3448], ["Zr", 0.2729, 0.3365, 0.7513], ["O", 0.4347, 0.4848, 0.0763], ["Zr", 0.8994, 0.8613, 0.4589], ["Zr", 0.8717, 0.4, 0.268], ["Zr", 0.7101, 0.15, 0.1541], ["O", 0.2004, 0.4624, 0.1678], ["O", 0.3478, 0.9572, 0.3893], ["Zr", 0.059, 0.6124, 0.4161], ["O", 0.6401, 0.3337, 0.7953], ["O", 0.1929, 0.6712, 0.2779], ["Zr", 0.4526, 0.8712, 0.7356], ["Zr", 0.7753, 0.5708, 0.5785], ["Zr", 0.8154, 0.2519, 0.7709], ["Zr", 0.5518, 0.1522, 0.8811], ["O", 0.1912, 0.943, 0.6721], ["O", 0.8316, 0.8179, 0.8815], ["O", 0.7218, 0.3511, 0.1711], ["O", 0.6879, 0.6158, 0.2928], ["O", 0.5868, 0.8905, 0.3176], ["O", 0.1191, 0.9686, 0.2132], ["O", 0.8739, 0.0893, 0.1533], ["O", 0.1549, 0.9604, 0.9229], ["O", 0.4845, 0.7511, 0.564], ["O", 0.9434, 0.0269, 0.391], ["Zr", 0.6838, 0.708, 0.9128], ["Zr", 0.0143, 0.3486, 0.557], ["O", 0.0965, 0.8116, 0.4517], ["O", 0.9181, 0.7344, 0.3335], ["Zr", 0.6958, 0.4205, 0.978], ["O", 0.6312, 0.8287, 0.7641], ["O", 0.4982, 0.7639, 0.9573], ["O", 0.3712, 0.4995, 0.7746], ["O", 0.8893, 0.486, 0.4416], ["O", 0.9447, 0.8517, 0.6359], ["O", 0.9662, 0.5491, 0.2225], ["O", 0.364, 0.4014, 0.5776], ["O", 0.9839, 0.2094, 0.8588], ["O", 0.8704, 0.4097, 0.6668], ["O", 0.4254, 0.203, 0.0185], ["O", 0.3353, 0.7265, 0.7529], ["O", 0.0658, 0.7126, 0.8176], ["O", 0.9878, 0.7548, 0.0819], ["O", 0.2244, 0.1701, 0.8346], ["O", 0.433, 0.5818, 0.4078], ["O", 0.4356, 0.737, 0.2341], ["Zr", 0.1054, 0.6058, 0.0956], ["Zr", 0.8184, 0.6862, 0.1835], ["O", 0.1778, 0.1913, 0.0863], ["O", 0.2194, 0.6398, 0.5475], ["O", 0.175, 0.2393, 0.6044], ["O", 0.9865, 0.622, 0.5968], ["Zr", 0.3987, 0.6065, 0.9206], ["O", 0.7567, 0.9759, 0.5433], ["Zr", 0.0409, 0.1281, 0.2466], ["Zr", 0.1324, 0.7774, 0.6412], ["Zr", 0.5068, 0.0321, 0.4369], ["Zr", 0.5463, 0.328, 0.619], ["O", 0.135, 0.435, 0.4385], ["O", 0.2716, 0.6645, 0.0427], ["O", 0.6993, 0.7932, 0.0868], ["O", 0.3483, 0.9394, 0.1269], ["Zr", 0.2903, 0.2961, 0.4346], ["O", 0.4969, 0.9942, 0.6103], ["O", 0.5997, 0.5046, 0.5853], ["Zr", 0.9679, 0.5435, 0.7877], ["Zr", 0.5684, 0.7192, 0.3952], ["O", 0.4414, 0.2365, 0.7478]]}, "run_times": ["r²SCAN and HSE06 on the channel's crystal in our DFT code (4 atoms): 11 s on 16 vCPUs (Intel Xeon).", "melt, quench and vibrations of the glass with PET-MAD, 6 runs (99 atoms): 888 to 1,535 s each on 4 vCPUs (AMD EPYC, Intel Xeon).", "r²SCAN relaxation of the glass in our DFT code, 6 runs (99 atoms): 70 to 394 s each on 16 vCPUs (AMD EPYC, Intel Xeon).", "levels of the glass in our DFT code, once with HSE06 and twice with dielectric-dependent PBE0, 6 runs (99 atoms): 195 to 486 s each on 16 vCPUs (AMD EPYC, Intel Xeon).", "melt and quench of the insulator on the channel with PET-MAD, 10 runs (282 atoms): 648 to 3,246 s each on 16 vCPUs (AMD EPYC, Intel Xeon).", "r²SCAN relaxation of the stack in our DFT code, 10 runs (372 atoms): 278 to 646 s each on 16 vCPUs (AMD EPYC, Intel Xeon)."]}